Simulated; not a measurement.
{"formula": "NaBH4", "space_group": "P4_2/nmc", "property": "the elastic constants, and the bulk, shear and Young's moduli", "method": {"name": "small strains, starting from the crystal as relaxed in RPBE", "program": "our DFT code", "run_in": "RPBE", "as_run": ["Our DFT code strained the relaxed crystal, in RPBE."], "by_quantity": ["elastic constant C₁₁, elastic constant C₁₂, elastic constant C₁₃, elastic constant C₃₃, elastic constant C₄₄, elastic constant C₆₆: RPBE; in the model cell's axes, which needn't be the real crystal's"], "in_general": "The cell is strained slightly along each independent direction, its atoms are relaxed, and the elastic constants are read from the stresses, in the ground state's own method and magnetic order. The moduli are Hill's means for a dense polycrystal at 0 K. They say how a perfect crystal gives at first, and nothing of when it yields or breaks. Our DFT code, VASP or ABINIT gives the forces and stresses, and our own scripts fit the constants to them. Outside our DFT code they also relax the atoms, and they correct VASP's stress for its cutoff.", "caveats": ["At room temperature it is cubic, with its BH₄ ions oriented at random. This is the ordered tetragonal form that it takes when cold."]}, "notes": ["Our DFT code strained the relaxed crystal, in RPBE."], "structure": {"origin_choice": 2, "cell": {"a": 4.509, "c": 6.027}, "sites": [["Na", "2a", 0.75, 0.25, 0.75], ["B", "2b", 0.75, 0.25, 0.25], ["H", "8g", 0.25, 0.5266, 0.6332]], "relaxed_in": "RPBE", "starting_structure": "a calculated one from the Materials Project"}, "values": {"bulk_modulus_in_GPa": 15, "shear_modulus_in_GPa": 7, "Young's_modulus_in_GPa": 17}, "notes_on_the_results": {"notes": ["Elastic constants in GPa (atoms relaxed under strains of about 1%, x along a and y in the plane of a and b): C₁₁ = 27.3, C₁₂ = 3.1, C₁₃ = 11.6, C₃₃ = 30.2, C₄₄ = 8.3, C₆₆ = 2.4.", "A polycrystal, by Hill's mean: bulk modulus 14.9 GPa, shear modulus 6.7 GPa, Young's modulus 17.5 GPa, Poisson's ratio 0.30."]}, "run_times": {"this_calculation": ["Our DFT code, RPBE relaxation in a fixed cell for the elastic constants, 5 runs (12 atoms, 150 k-points): from 4 s (1 step) to 14 s (7 steps) on 4 vCPUs (AMD EPYC), summing to 42 s."]}}